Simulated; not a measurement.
{"formula": "Mn3Ni9Ga3Al", "space_group": "Pm-3m", "property": "plasma frequency and Fermi velocity", "method": {"name": "r²SCAN", "program": "The DFT code and BoltzTraP2 26.3.1", "known_error": "In our tests on 28 metals, its plasma frequencies missed the measured ones by 13% in the median and were mostly too high, most of all in the magnets Fe and FeSn, at 1.7 and 2.6 times the measured."}, "notes": ["BoltzTraP2 interpolated the bands from 280 irreducible k-points. The sums over the Fermi surface are at 300 K, without spin–orbit coupling. The plasma frequency is Drude's, unscreened. All electrons are taken to have one mean free path λ, which isn't calculated. Correlations that make electrons heavier are left out.", "These are the figures of the magnetic order that is given, and can change much with that order.", "The remaining notes are on the crystal's structure and ground state.", "r²SCAN can give a metal moments that are too large, or that the real one lacks, and can choose the wrong order."], "values": {"plasma_frequency_eV": 5.14, "rms_fermi_velocity_1e5_m_per_s": 4.26, "resistivity_times_mean_free_path_1e-16_ohm_m2": 11.0, "spin_polarisation_of_current_percent": 74}, "structure": {"cell": {"a": 5.733}, "sites": [["Mn", "3c", 0, 0.5, 0.5], ["Ni", "1a", 0, 0, 0], ["Ni", "8g", 0.2465, 0.2465, 0.2465], ["Ga", "3d", 0.5, 0, 0], ["Al", "1b", 0.5, 0.5, 0.5]], "relaxed_in": "r²SCAN", "starting_structure": "a calculated one, made by putting other elements into a structure from the Materials Project or the Crystallography Open Database and relaxing it with the learned potential PET-OMat"}, "ground_state": {"method": "r²SCAN", "program": "dft", "energy_above_hull_meV_per_atom": 30, "magnetic_order": "ferromagnetic"}, "notes_on_the_results": {"notes": ["The mean plasma frequency is 4.80 eV for the majority spin and 1.85 eV for the minority spin, which add in squares. In these sums the two spins have 0.18 and 0.48 states per eV and atom, with root-mean-square velocities of 7.56 and 1.80 × 10⁵ m/s. With one relaxation time, the current's spin polarisation is 74%, in favour of the majority spin."]}, "run_times": {"this_property": ["r²SCAN single point with band energies, 10 runs (16 atoms, 500 k-points, spin-polarised): from 10 s (bands at 28 k-points) to 52 s (bands at 160 k-points) on 16 vCPUs, summing to 5.2 min.", "BoltzTraP2, band interpolation and Boltzmann transport, 4 runs (16 atoms, 20 bands): from 15 s (28 irreducible k-points) to 20 s (140 irreducible k-points) on 4 vCPUs (AMD EPYC), summing to 72 s.", "Together these used 89 vCPU-minutes."]}}